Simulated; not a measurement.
{"formula": "Lu5Sn3", "space_group": "P6_3/mcm", "property": "relaxed structure and ground state", "method": {"name": "RPBE", "program": "dft", "in_general": "The crystal is relaxed with density functional theory in a plane-wave PAW code, using RPBE, a GGA functional, with spin. DFT starts from a learned potential's guess (PET-MAD or PET-OMat) where that lies near the starting structure, and from the starting structure too where the guess goes far. A few collinear magnetic orders are tried wherever a moment survives, and the relaxation keeps the starting symmetry unless such an order lowers it. All this is at 0 K, for perfectly ordered crystals, without zero-point energy, spin–orbit coupling, a Hubbard U or long-range dispersion forces."}, "structure": {"cell": {"a": 8.851, "c": 6.456}, "sites": [["Lu", "4d", "1/3", "2/3", 0], ["Lu", "6g", 0.2366, 0, 0.25], ["Sn", "6g", 0.6046, 0, 0.25]], "relaxed_in": "RPBE", "starting_structure": "a calculated one from the Materials Project", "before_relaxation": {"space_group": "P6_3/mcm", "cell": {"a": 8.708, "c": 6.368}, "sites": [["Lu", "4d", "1/3", "2/3", 0], ["Lu", "6g", 0.2373, 0, 0.25], ["Sn", "6g", 0.6054, 0, 0.25]]}}, "values": {"volume_Å3_per_atom": 27.38, "density_g_per_cm3": 9.33, "formation_energy_eV_per_atom": -0.618, "band_gap_eV": 0.0, "magnetic_order": "none"}, "notes_on_the_results": {"notes": ["Relaxed Lu₅Sn₃: space group P6_3/mcm, 16 atoms in the primitive cell, 27.38 Å³ per atom, 9.33 g/cm³", "Neighbours: Lu1 has 6 Sn at 3.16 Å and 8 Lu (2 at 3.23 and 6 at 3.82 Å). Lu2 has 5 Sn (2 at 3.05, 1 at 3.26 and 2 at 3.52 Å) and 10 Lu (2 at 3.63, 4 at 3.82 and 4 at 3.85 Å). Sn has 9 Lu at 3.05 to 3.52 Å. The shortest Sn–Sn distance is 3.72 Å.", "Formation energy: −0.618 eV per atom, from hcp Lu (space group P6_3/mmc) and grey Sn (space group Fd-3m).", "Magnetism: no moments. No lower state came from starting with parallel or opposed spins.", "Band gap (RPBE): none, so it is a metal. The density of states at the Fermi level, averaged over about 0.1 eV, is 0.56 per eV per atom."]}, "run_times": {"this_calculation": ["RPBE single point, 10 runs (16 atoms): from 15 s (96 k-points, light settings) to 40 s (96 k-points, spin-polarised, light settings) on 4 vCPUs (AMD EPYC), summing to 4.3 min.", "RPBE single point, 2 runs (spin-polarised, light settings): 29 s (32 atoms, 48 k-points) and 34 s (16 atoms, 96 k-points) on 16 vCPUs (AMD EPYC).", "RPBE relaxation (16 atoms, 150 k-points, 6 steps): 15 s on 16 vCPUs (Intel Xeon).", "RPBE single point with band energies (16 atoms, 150 k-points, bands at 68 k-points): 16 s on 16 vCPUs (AMD EPYC).", "Together these used 42 vCPU-minutes."]}}